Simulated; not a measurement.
{"formula": "CaSi2", "space_group": "P-3m1", "property": "orbital make-up of the electronic states", "method": {"name": "r²SCAN, with Löwdin's projections of the states", "program": "our DFT code", "known_error": "In our tests on 61 crystals, our DFT code and VASP agreed within 0.05 eV on a centre and 1 point on a share nine times in ten, but another choice of orbitals often changes a share by 10 to 60% of itself, and typically moves a centre by 0.1 eV, or by 0.3 for an early metal's d and 0.7 for a metal's p."}, "notes": ["Our DFT code projects the states on free atoms' orbitals, made orthogonal by Löwdin's method, and our own script averages over energy, so counts and shares are approximate.", "A shell's centre is the mean energy of the middle 80% of its filled states, over all its element's atoms, and its marks are the means around their 10% and 90% points. Its count includes its share of the bonds, so a formally empty shell has one too.", "Energies are from the Fermi level, and states are counted down to −17 eV. A shell may have gaps between its marks, so its centre is a mean and needn't be a level. Weight in a distant band can pull a mark far out, and the centre too.", "Densities of states are of both spins, and are converged to about 5%, except beside narrow peaks and in dips. Those at the Fermi level are averaged over about 0.1 eV, so beside a steep edge they take in its tail.", "The rest of the states lies in shells that aren't named, such as most elements' outer s, or in no orbital, as between the atoms. Most metals' empty p shells aren't projected on, so their neighbours' counts and shares take in part of that weight.", "The empty d shell of Ca is projected on for the shares, and not for the counts.", "The d shell of Ca is wide enough to take in part of the neighbours' states, so its weight at the Fermi level can be too high.", "The remaining notes are on the crystal's structure and ground state.", "A real form can lie above another if it is made at high pressure or temperature. DFT can also misrank two forms, as r²SCAN puts rutile above anatase, and hcp Co above bcc."], "structure": {"cell": {"a": 3.882, "c": 4.921}, "sites": [["Ca", "1a", 0, 0, 0], ["Si", "2d", "1/3", "2/3", 0.4149]], "relaxed_in": "r²SCAN", "starting_structure": "a calculated one from the Materials Project"}, "values": {"filled_shells": {"Si 3p": {"electrons_per_atom": 3.2, "centre_eV": -3.89, "lower_mark_eV": -8.4, "upper_mark_eV": -1.4}}, "states_at_the_fermi_level_per_eV_per_atom": 0.16, "mean_states_per_eV_per_atom_in_ranges_from_the_fermi_level": {"−1.5 to 0 eV": 0.24, "−0.3 to 0 eV": 0.14, "0 to 0.3 eV": 0.18, "0 to 1.5 eV": 0.41}, "shares_at_the_fermi_level_percent": {"Si 3p": 40, "Ca 3d": 33, "the rest": 27}, "states_at_the_fermi_level_per_eV_per_atom_of_its_element": {"Ca 3d": 0.16, "Si 3p": 0.096}}, "ground_state": {"method": "r²SCAN", "program": "our DFT code", "energy_above_hull_meV_per_atom": 20, "magnetic_order": "none"}, "notes_on_the_results": {"notes": ["Within 1.5 eV of the Fermi level the density of states, per eV and atom and averaged over about 0.1 eV, is highest (0.86) at +1.35 eV. Within 1.5 eV of the Fermi level it is lowest (0.11) at −0.40 eV.", "The remaining notes are on the crystal's structure and ground state.", "The crystal lies 20 meV per atom above another structure of this formula, one from the Materials Project in space group R-3m."]}, "run_times": {"this_property": ["Our DFT code, r²SCAN single point with density of states, 2 runs (3 atoms, 847 k-points, 5,600-point k-mesh for the density of states): 11 to 13 s each on 4 vCPUs (AMD EPYC).", "Of these, the runs added for the analysis of the shells (methods run: r²SCAN) used 52 vCPU-seconds.", "Of these, the runs added for the analysis of the Fermi level (methods run: r²SCAN) used 44 vCPU-seconds.", "A calculation may also rest on runs that weren't added for it."]}}